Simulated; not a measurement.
{"formula": "Ca2Mg6In3", "space_group": "P-62m", "property": "electric field gradients and quadrupole couplings", "method": {"name": "r²SCAN", "program": "dft", "known_error": "In our tests on 74 crystals, 83 quadrupole couplings of various elements lay typically 10% from the measured ones, and within 25% four times in five, though small ones can be far off."}, "notes": ["The gradients are for atoms at rest. Vzz is the tensor's principal value of largest size. A coupling is the size of eQVzz/h, for the isotope's tabulated quadrupole moment Q (Stone, IAEA, INDC(NDS)-0833, 2021). A site's number counts its element's sites in the structure's order.", "Spin–orbit coupling is left out, which can move the gradients at and beside In. In our tests it moved some heavy elements' by next to nothing, and Bi's in Bi₂Se₃ by over half."], "caution": "Some of these results are doubtful; see the notes after them.", "values": {"sites": {"Ca": {"Vzz_1e21_V_per_m2": -0.08, "asymmetry": 0.0, "isotope": "43Ca", "quadrupole_coupling_size_MHz": 0.08, "highest_NQR_line_MHz": 0.017}, "Mg1": {"Vzz_1e21_V_per_m2": 0.6, "asymmetry": 0.87, "isotope": "25Mg", "quadrupole_coupling_size_MHz": 2.88, "highest_NQR_line_MHz": 0.778}, "Mg2": {"Vzz_1e21_V_per_m2": -0.85, "asymmetry": 0.33, "isotope": "25Mg", "quadrupole_coupling_size_MHz": 4.1, "highest_NQR_line_MHz": 1.2}, "In": {"Vzz_1e21_V_per_m2": 6.26, "asymmetry": 0.39, "Vzz_axis": "at right angles to c", "isotope": "115In", "quadrupole_coupling_size_MHz": 117, "highest_NQR_line_MHz": 19.2}}}, "structure": {"cell": {"a": 8.517, "c": 4.717}, "sites": [["Ca", "2c", "1/3", "2/3", 0], ["Mg", "3f", 0.2061, 0, 0], ["Mg", "3g", 0.7329, 0, 0.5], ["In", "3g", 0.3983, 0, 0.5]], "relaxed_in": "r²SCAN", "starting_structure": "a calculated one from the Alexandria database"}, "ground_state": {"method": "r²SCAN", "program": "dft", "energy_above_hull_meV_per_atom": 92, "magnetic_order": "none"}, "notes_on_the_results": {"notes": ["At In, a coarser mesh of k-points changes the gradient by 12%.", "By Löwdin's projections, In's p orbital along the axis of Vzz holds 1.01 electrons, and the two across it 1.17 each on average. These counts move charge from anions to cations, so they compare only between sites with like neighbours, and to about 0.03 electron. In our tests an imbalance of under 0.2 electron followed the gradient poorly.", "At Ca, Mg1 and Mg2, a coarser mesh of k-points may change the gradient by up to a quarter, or by 0.04 × 10²¹ V/m² where it is small.", "Where the asymmetry is near 1, Vzz's sign and axis say little."]}, "run_times": {"this_property": ["r²SCAN single point with electric field gradients (11 atoms, 896 k-points): 16 s on 16 vCPUs (Intel Xeon).", "r²SCAN single point with electric field gradients (11 atoms, 396 k-points): 29 s on 4 vCPUs (Intel Xeon).", "r²SCAN single point (11 atoms, 396 k-points): 45 s on 4 vCPUs (Intel Xeon).", "Together these used 9.2 vCPU-minutes."]}}